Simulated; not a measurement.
{"formula": "MgNbRuAl", "space_group": "F-43m", "property": "elastic stiffness", "method": {"name": "r²SCAN, from the stresses under strains of about 1% with the atoms relaxed, at 0 K", "program": "dft", "known_error": "In our tests of r²SCAN on semiconductors and insulators without moments, the bulk modulus was typically 6% from the measured one (167 crystals), and the shear modulus 4%, mostly too high (57)."}, "notes": ["The constants are the independent ones, in Voigt's notation.", "The first three moduli are a polycrystal's, as Hill's means of Reuss's and Voigt's bounds, and they give the sound speeds and the Debye temperature. The hydrostatic bulk modulus is a single crystal's, in the limit of zero pressure. The minimum conductivity is Cahill's estimate of what vibrations alone would carry in the same solid fully disordered, at high temperature, and isn't the crystal's.", "An elastically stable crystal can still have unstable vibrations.", "The remaining notes are on the crystal's structure and ground state.", "In an intermetallic compound, boride, carbide or silicide of a transition metal, the gap in r²SCAN can be too wide as well as too narrow."], "values": {"bulk_modulus_GPa": 164, "shear_modulus_GPa": 74.7, "young_modulus_GPa": 195, "poisson_ratio": 0.3, "elastically_stable": true, "elastic_constants_GPa": {"C11": 221, "C12": 136, "C44": 109}, "density_g_per_cm3": 6.58, "hydrostatic_bulk_modulus_GPa": 164, "bulk_modulus_bounds_GPa": [164, 164], "shear_modulus_bounds_GPa": [67.2, 82.2], "universal_anisotropy_index": 1.1, "bulk_over_shear_modulus": 2.2, "young_moduli_along_x_y_z_GPa": [118, 118, 118], "linear_compressibilities_along_x_y_z_per_TPa": [2.03, 2.03, 2.03], "longitudinal_sound_speed_km_per_s": 6.33, "transverse_sound_speed_km_per_s": 3.37, "mean_sound_speed_km_per_s": 3.77, "debye_temperature_K": 450, "minimum_lattice_thermal_conductivity_W_per_m_K": 1.2}, "structure": {"cell": {"a": 6.279}, "sites": [["Mg", "4a", 0, 0, 0], ["Nb", "4c", 0.25, 0.25, 0.25], ["Ru", "4b", 0.5, 0.5, 0.5], ["Al", "4d", 0.75, 0.75, 0.75]], "relaxed_in": "r²SCAN", "starting_structure": "a calculated one from the Open Quantum Materials Database"}, "ground_state": {"method": "r²SCAN", "program": "dft", "energy_above_hull_meV_per_atom": 103, "magnetic_order": "none"}, "run_times": {"this_property": ["r²SCAN relaxation in a fixed cell for the elastic constants, 2 runs (4 atoms, 1,024 k-points, 4 steps): 27 to 29 s each on 4 vCPUs (AMD EPYC)."]}}